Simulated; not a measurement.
{"formula": "IrSbAs", "space_group": "P2_1/c", "property": "point defect", "of": {"defect": "interstitial H"}, "method": {"name": "DD-RSH-CAM supercell at one k-point, with the atoms held where r²SCAN left them after a search in PBEsol, and corrected for its size", "program": "Our DFT code for the hybrid's energies, with VASP 6.6.1 for the search and the defect's orbitals, our DFT code for the band gap and the permittivities, and pydefect 0.10.1 for the correction", "known_error": "Hydrogen's levels were 0.13 eV from measured ones on average in eight semiconductors. Those checks against measurement, and any on this hybrid's levels in the notes, took its energies from VASP, and weren't repeated with our DFT code's, which are used here."}, "notes": ["Charges from +1 to −1 were calculated, in a supercell of 48 atoms whose images lie 9.5 Å apart. There, at one mean-value k-point, away from Γ, VASP relaxed 14 defect structures with PBEsol, and then, with r²SCAN, the best at each charge that the defect held. A relaxation stops, often at its first step in the second functional, once it is predicted to gain under 4 meV more in the first or 8 meV in the second, and that gain is counted. One that runs out of steps may have up to 50 meV left. The size correction (after Kumagai and Oba) uses a static permittivity of 26 to 28 by axis.", "Only its likeliest places were calculated, so a lower one may have been missed. Only the nearest neighbours are listed, so longer bonds may be left out."], "caution": "The crystal's structure or ground state is in some doubt; see the notes after the results.", "values": {"host_band_gap_eV": 1.09, "stable_charges": [1, -1], "transition_levels": [{"charges": "+1/-1", "above_valence_band_eV": 0.93, "below_conduction_band_eV": 0.16}]}, "structure": {"cell": {"a": 6.383, "b": 6.344, "c": 6.442, "beta": 113.64}, "sites": [["Ir", "4e", 0.2153, 0.008, 0.204], ["Sb", "4e", 0.3459, 0.6276, 0.1301], ["As", "4e", 0.1524, 0.136, 0.8226]], "relaxed_in": "r²SCAN", "starting_structure": "a calculated one from the Alexandria database"}, "ground_state": {"method": "r²SCAN", "program": "our DFT code", "energy_above_hull_meV_per_atom": 0, "magnetic_order": "none"}, "notes_on_the_results": {"notes": ["VASP then ran DD-RSH-CAM on three of the defect's structures and on the perfect cell, with the atoms held. Those are the states that were stable in r²SCAN or might become so, and the hybrid hasn't tested any other charge. The valence-band top is the perfect cell's highest level, moved by r²SCAN's step from its k-point to the true top, and the gap of 1.1 eV is DD-RSH-CAM's by our DFT code. These values leave out spin–orbit coupling, which narrows the ground state's gap by 0.05 eV. DD-RSH-CAM's share of exact exchange falls from 100% at short range to 5% at long range, which is the inverse of the crystal's electronic permittivity, and is half way between at 0.4 Å. Where a band edge is made of d levels whose shell isn't full, DD-RSH-CAM's gap can be far too wide: by 1 to 3 eV in the monoxides from MnO to NiO (Liu et al., 2020, J. Phys.: Condens. Matter 32, 015502). In our tests it is 0.7 eV too wide in TiO₂, whose shell is empty, and in LiCoO₂, whose cobalt has no moment, it is 6.5 eV where HSE06 gives 4.2. Our DFT code then ran each of VASP's DD-RSH-CAM supercells again, with its own PAW files, starting from VASP's spins, and sought no other spin. The hybrid's energies and forces, the potentials for its size corrections and the perfect cell's levels are all our DFT code's. VASP's runs give only the shapes and heights of the defect's orbitals, which decide whether a state counts, and the atoms' shares of the spin.", "As the Fermi level rises through the gap, the defect's charge goes from +1 to −1. (+1/−1) lies 0.93 eV above the valence-band top and 0.16 eV below the conduction-band bottom. It takes more than one electron at once (negative U), and there the charge 0 lies 0.15 eV higher by a hydrogen-like estimate.", "Counting from the valence-band top, the study from r²SCAN's energies, in HSE06's gap of 1.3 eV, has (+1/−1) at 1.11 eV. That puts (+1/−1) 0.16 eV below HSE06's conduction-band bottom.", "At a charge of +1, it has 1 Ir at 1.59 Å. At a charge of −1, it has 1 As at 1.62 Å.", "The remaining notes are on the crystal's structure and ground state.", "Without spin–orbit coupling, a narrow gap in r²SCAN of a compound of Sb, Te, Hg or Tl can be too wide as well as too narrow."]}, "run_times": {"this_property": ["Our DFT code, r²SCAN DFPT permittivity and Born charges with their ground state (12 atoms, 96 k-points, 490-point k-mesh for the density and further k-points of its own for the field's response): 5.7 min on 16 vCPUs (Intel Xeon).", "Our DFT code, RPA@r²SCAN dielectric matrix at one q-point with its ground state (12 atoms, 4 k-points, 997 empty bands, 150 eV screening cutoff): 36 s on 16 vCPUs (Intel Xeon).", "Our DFT code, DD-RSH-CAM single point (12 atoms, 72 k-points): 2.5 min on 16 vCPUs (Intel Xeon).", "Our DFT code, DD-RSH-CAM's screened stand-in single point with band energies (12 atoms, 72 k-points, bands at 5 k-points): 4.0 min on 16 vCPUs (Intel Xeon).", "Our DFT code, r²SCAN single point (12 atoms, 40 k-points): 13 s on 4 vCPUs (AMD EPYC).", "Our DFT code, HSE06 single point with band energies (12 atoms, 72 k-points, bands at 5 k-points): 4.0 min on 16 vCPUs (AMD EPYC).", "Our DFT code, r²SCAN single point with band energies (12 atoms, 80 k-points, bands at 4 k-points): 13 s on 4 vCPUs (AMD EPYC).", "Our DFT code, r²SCAN DFPT Γ-point phonons, permittivity and Born charges with their ground state (12 atoms, 96 k-points, 490-point k-mesh for the density and further k-points of its own for the field's response): 3.8 min on 16 vCPUs (AMD EPYC).", "pydefect, finite-size charge corrections, 18 runs: 1 to 4 s each on 4 vCPUs, summing to 42 s.", "Our DFT code, DD-RSH-CAM single point of a supercell, 4 runs (1 k-point): from 5.5 min (49 atoms) to 18 min (49 atoms, spin-polarised) on 4 vCPUs (Intel Xeon), summing to 40 min.", "Its runs, timed or not, include those on the perfect crystal, and the semilocal search for the defect's structures."]}}